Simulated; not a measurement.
{"formula": "C18H14Cl2CoN4", "space_group": "Pc", "property": "electric field gradients and quadrupole couplings", "method": {"name": "r²SCAN+rVV10", "program": "dft", "known_error": "In our tests on 74 crystals, none a known magnet or with a U, 83 quadrupole couplings lay typically 10% from the measured ones, but small ones can be far off, and in four salts with nearly degenerate d orbitals Fe's Mössbauer splittings were mostly 1.6 to 3 times too large."}, "notes": ["The gradients are for atoms at rest. Vzz is the tensor's principal value of largest size. A coupling is the size of eQVzz/h, for the isotope's tabulated quadrupole moment Q (Stone, IAEA, INDC(NDS)-0833, 2021). A site's number counts its element's sites in the structure's order.", "The gradients are those of the magnetic state, whose order, uneven filling of the orbitals or slight distortion can give a site a gradient or an asymmetry that the structure's symmetry forbids. Where it makes a site's atoms differ, the largest is given. An NQR line leaves out the hyperfine field of that order, which would split it.", "Our tests had no ²H, and no ¹⁴N in a molecule. Where water or a CH₃, NH₃ or NH₄ group turns, a measured coupling is an average, and can be far smaller.", "The remaining notes are on the crystal's structure and ground state.", "Without a U, the gap in r²SCAN+rVV10 of a compound with moments on an open d shell can be several times too narrow.", "r²SCAN+rVV10 can choose the wrong magnetic order, or give one to a crystal that really has none."], "caution": "The crystal's structure or ground state is in some doubt; see the notes after the results.", "structure": {"cell": {"a": 7.605, "b": 8.85, "c": 14.637, "beta": 116.98}, "sites": [["Co", "2a", 0.0018, 0.2084, -0.0025], ["C", "2a", -0.006, 0.3367, 0.1829], ["C", "2a", 0.0249, 0.4728, 0.2363], ["C", "2a", 0.1233, 0.1281, 0.8354], ["C", "2a", 0.1335, 0.4397, 0.7022], ["C", "2a", 0.1989, 0.3377, 0.5212], ["C", "2a", 0.2567, 0.4746, 0.5728], ["C", "2a", 0.2823, 0.068, 0.8243], ["C", "2a", 0.2857, 0.289, 0.4612], ["C", "2a", 0.4018, 0.435, 0.0665], ["C", "2a", 0.4264, 0.3788, 0.4515], ["C", "2a", 0.439, 0.0708, 0.9216], ["C", "2a", 0.4766, 0.1545, 0.0925], ["C", "2a", 0.4825, 0.2996, 0.1318], ["C", "2a", 0.4833, 0.4845, 0.0033], ["C", "2a", 0.5657, 0.0319, 0.1563], ["C", "2a", 0.5804, 0.318, 0.2381], ["C", "2a", 0.6635, 0.0536, 0.2616], ["C", "2a", 0.671, 0.1967, 0.3024], ["N", "2a", 0.0768, 0.3406, 0.1193], ["N", "2a", 0.1624, 0.4785, 0.1323], ["N", "2a", 0.1777, 0.1654, 0.9332], ["N", "2a", 0.372, 0.1293, 0.985], ["H", "2a", -0.0224, 0.4969, 0.793], ["H", "2a", -0.0267, 0.1472, 0.7782], ["H", "2a", 0.086, 0.2707, 0.5278], ["H", "2a", 0.1974, 0.3287, 0.7237], ["H", "2a", 0.239, 0.1833, 0.4198], ["H", "2a", 0.2823, 0.0289, 0.7546], ["H", "2a", 0.4912, 0.3429, 0.4028], ["H", "2a", 0.5543, 0.0794, 0.6231], ["H", "2a", 0.592, 0.0384, 0.951], ["H", "2a", 0.5951, 0.4165, -0.0037], ["H", "2a", 0.59, 0.4303, 0.2698], ["H", "2a", 0.7284, 0.0423, 0.8116], ["H", "2a", 0.7485, 0.2126, 0.3847], ["H", "2a", 0.9168, 0.2359, 0.1861], ["Cl", "2a", 0.7492, 0.3242, 0.8699], ["Cl", "2a", 0.9484, 0.0118, 0.5561]], "relaxed_in": "r²SCAN+rVV10", "starting_structure": "a measured one from the Crystallography Open Database"}, "values": {"sites": {"Co": {"Vzz_1e21_V_per_m2": -5.45, "asymmetry": 0.59, "isotope": "59Co", "quadrupole_coupling_size_MHz": 55.4, "highest_NQR_line_MHz": 11.4}, "C1": {"Vzz_1e21_V_per_m2": -2.39, "asymmetry": 0.61}, "C2": {"Vzz_1e21_V_per_m2": 1.75, "asymmetry": 0.47}, "C3": {"Vzz_1e21_V_per_m2": -2.4, "asymmetry": 0.64}, "C4": {"Vzz_1e21_V_per_m2": -2.77, "asymmetry": 0.08}, "C5": {"Vzz_1e21_V_per_m2": 2.92, "asymmetry": 0.27}, "C6": {"Vzz_1e21_V_per_m2": -2.83, "asymmetry": 0.65}, "C7": {"Vzz_1e21_V_per_m2": 1.64, "asymmetry": 0.5}, "C8": {"Vzz_1e21_V_per_m2": 3.07, "asymmetry": 0.06}, "C9": {"Vzz_1e21_V_per_m2": 2.12, "asymmetry": 0.59}, "C10": {"Vzz_1e21_V_per_m2": 3.13, "asymmetry": 0.07}, "C11": {"Vzz_1e21_V_per_m2": -3.07, "asymmetry": 0.16}, "C12": {"Vzz_1e21_V_per_m2": -2.78, "asymmetry": 0.68}, "C13": {"Vzz_1e21_V_per_m2": 2.25, "asymmetry": 0.52}, "C14": {"Vzz_1e21_V_per_m2": 3.01, "asymmetry": 0.21}, "C15": {"Vzz_1e21_V_per_m2": 2.87, "asymmetry": 0.28}, "C16": {"Vzz_1e21_V_per_m2": 3.02, "asymmetry": 0.21}, "C17": {"Vzz_1e21_V_per_m2": 3.23, "asymmetry": 0.1}, "C18": {"Vzz_1e21_V_per_m2": 3.24, "asymmetry": 0.05}, "N1": {"Vzz_1e21_V_per_m2": 7.87, "asymmetry": 0.42, "isotope": "14N", "quadrupole_coupling_size_MHz": 3.89, "highest_NQR_line_MHz": 3.33}, "N2": {"Vzz_1e21_V_per_m2": -7.14, "asymmetry": 0.64, "isotope": "14N", "quadrupole_coupling_size_MHz": 3.53, "highest_NQR_line_MHz": 3.21}, "N3": {"Vzz_1e21_V_per_m2": 7.83, "asymmetry": 0.41, "isotope": "14N", "quadrupole_coupling_size_MHz": 3.87, "highest_NQR_line_MHz": 3.3}, "N4": {"Vzz_1e21_V_per_m2": -7.21, "asymmetry": 0.64, "isotope": "14N", "quadrupole_coupling_size_MHz": 3.56, "highest_NQR_line_MHz": 3.24}, "H1": {"Vzz_1e21_V_per_m2": 2.92, "asymmetry": 0.06, "isotope": "2H", "quadrupole_coupling_size_MHz": 0.202, "highest_NQR_line_MHz": 0.154}, "H2": {"Vzz_1e21_V_per_m2": 2.92, "asymmetry": 0.06, "isotope": "2H", "quadrupole_coupling_size_MHz": 0.202, "highest_NQR_line_MHz": 0.154}, "H3": {"Vzz_1e21_V_per_m2": 2.79, "asymmetry": 0.07, "isotope": "2H", "quadrupole_coupling_size_MHz": 0.193, "highest_NQR_line_MHz": 0.148}, "H4": {"Vzz_1e21_V_per_m2": 2.9, "asymmetry": 0.09, "isotope": "2H", "quadrupole_coupling_size_MHz": 0.201, "highest_NQR_line_MHz": 0.155}, "H5": {"Vzz_1e21_V_per_m2": 2.87, "asymmetry": 0.05, "isotope": "2H", "quadrupole_coupling_size_MHz": 0.198, "highest_NQR_line_MHz": 0.151}, "H6": {"Vzz_1e21_V_per_m2": 2.95, "asymmetry": 0.05, "isotope": "2H", "quadrupole_coupling_size_MHz": 0.204, "highest_NQR_line_MHz": 0.156}, "H7": {"Vzz_1e21_V_per_m2": 2.91, "asymmetry": 0.05, "isotope": "2H", "quadrupole_coupling_size_MHz": 0.201, "highest_NQR_line_MHz": 0.153}, "H8": {"Vzz_1e21_V_per_m2": 2.84, "asymmetry": 0.07, "isotope": "2H", "quadrupole_coupling_size_MHz": 0.196, "highest_NQR_line_MHz": 0.151}, "H9": {"Vzz_1e21_V_per_m2": 2.75, "asymmetry": 0.08, "isotope": "2H", "quadrupole_coupling_size_MHz": 0.19, "highest_NQR_line_MHz": 0.146}, "H10": {"Vzz_1e21_V_per_m2": 2.79, "asymmetry": 0.07, "isotope": "2H", "quadrupole_coupling_size_MHz": 0.193, "highest_NQR_line_MHz": 0.148}, "H11": {"Vzz_1e21_V_per_m2": 2.77, "asymmetry": 0.07, "isotope": "2H", "quadrupole_coupling_size_MHz": 0.191, "highest_NQR_line_MHz": 0.147}, "H12": {"Vzz_1e21_V_per_m2": 2.82, "asymmetry": 0.05, "isotope": "2H", "quadrupole_coupling_size_MHz": 0.195, "highest_NQR_line_MHz": 0.149}, "H13": {"Vzz_1e21_V_per_m2": 2.84, "asymmetry": 0.04, "isotope": "2H", "quadrupole_coupling_size_MHz": 0.196, "highest_NQR_line_MHz": 0.149}, "H14": {"Vzz_1e21_V_per_m2": 2.89, "asymmetry": 0.07, "isotope": "2H", "quadrupole_coupling_size_MHz": 0.2, "highest_NQR_line_MHz": 0.153}, "Cl1": {"Vzz_1e21_V_per_m2": 9.64, "asymmetry": 0.09, "Vzz_axis": "towards a neighbouring Co", "isotope": "35Cl", "quadrupole_coupling_size_MHz": 19.0, "highest_NQR_line_MHz": 9.53}, "Cl2": {"Vzz_1e21_V_per_m2": 9.41, "asymmetry": 0.16, "Vzz_axis": "towards a neighbouring Co", "isotope": "35Cl", "quadrupole_coupling_size_MHz": 18.6, "highest_NQR_line_MHz": 9.33}}}, "ground_state": {"method": "r²SCAN+rVV10", "program": "dft", "energy_above_hull_meV_per_atom": 254, "magnetic_order": "ferromagnetic", "kind_of_order_is_decided_in_this_method": false}, "notes_on_the_results": {"notes": ["By Löwdin's projections, Cl1's p orbital along the axis of Vzz holds 1.78 electrons, and the two across it 1.94 each on average; Cl2's p orbital along the axis of Vzz holds 1.79 electrons, and the two across it 1.94 each on average. These counts move charge from anions to cations, so they compare only between sites with like neighbours, and to about 0.03 electron. In our tests an imbalance of under 0.2 electron followed the gradient poorly.", "The remaining notes are on the crystal's structure and ground state.", "Its volume ends 7% smaller than in the measured structure from which it began. The calculation leaves out thermal and zero-point expansion.", "The magnetic order is undecided, since the lowest states are too close to rank with confidence. The spins lie 7.6 Å or more apart and hardly couple, so they would be paramagnetic at all but the lowest temperatures."]}, "run_times": {"this_property": ["r²SCAN+rVV10 single point with electric field gradients (78 atoms, 48 k-points, spin-polarised): 4.8 min on 16 vCPUs (Intel Xeon).", "r²SCAN+rVV10 single point (78 atoms, 48 k-points, spin-polarised): 7.8 min on 16 vCPUs (Intel Xeon).", "Together these used 3.4 vCPU-hours."]}}